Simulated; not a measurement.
{"formula": "Y5W2O12", "space_group": "C2/m", "property": "lattice thermal conductivity", "of": {"temperature_K": 300}, "method": {"name": "harmonic phonons by finite displacements in r²SCAN+U", "program": "Our DFT code for the forces and phonopy 4.13 for the interpolation, with our own scripts for the force constants and sums", "known_error": "In our tests of r²SCAN, 11 of 136 crystals with a measured structure had an imaginary mode, and in 7 crystals whose lowest mode was at 20i to 73i cm⁻¹, VASP's lay within 9 cm⁻¹ of it."}, "notes": ["Those differ slightly, which adds to the error of any difference between the runs, and can by itself fail a check.", "The values leave out spin–orbit coupling.", "The remaining notes are on the crystal's structure and ground state.", "r²SCAN+U can choose the wrong magnetic order, or give one to a crystal that really has none.", "A U works against bonds between atoms of Mo or W, and favours moments in their place: in our tests with r²SCAN, it removed the pairs of MoO₂'s measured structure, and took the real La₂Mo₂O₇ from 9 to 67 meV per atom above the hull. This crystal has such bonds, so its energy above the hull is probably too high."], "caution": "Some of these results are doubtful; see the notes after them.", "values": {"conductivity_W_per_m_K": null}, "structure": {"cell": {"a": 12.304, "b": 5.716, "c": 7.526, "beta": 108.02}, "sites": [["Y", "2a", 0, 0, 0], ["Y", "4i", 0.3047, 0, 0.139], ["Y", "4i", 0.3136, 0, 0.6773], ["W", "4h", 0, 0.2175, 0.5], ["O", "4i", 0.0009, 0, 0.294], ["O", "4i", 0.4996, 0, 0.3196], ["O", "8j", 0.1549, 0.2523, 0.0749], ["O", "8j", 0.1637, 0.2563, 0.5832]], "relaxed_in": "r²SCAN+U (U = 3 eV on W)", "starting_structure": "a calculated one from the Alexandria database"}, "ground_state": {"method": "r²SCAN+U", "program": "our DFT code", "energy_above_hull_meV_per_atom": 26, "magnetic_order": "ferromagnetic", "kind_of_order_is_decided_in_this_method": false}, "notes_on_the_results": {"notes": ["No conductivity was calculated, since the Boltzmann equation needs every phonon to be real.", "There are imaginary modes at 6 of the 6 wavevectors that were calculated. The lowest calculated mode is 846i cm⁻¹ at Γ. It has 100% of its kinetic energy on O, and moves the atoms mostly along a. O moves furthest. So the crystal, as calculated, would distort at 0 K. But the noise in the force constants is put at 0.19 eV/Å², far above the usual. With a Hubbard U that can mean that the slightest shifts rearrange the electrons, so that the forces aren't proportional to them. The size of that frequency then means little.", "With a Hubbard U, so large an imaginary mode, beside unusually noisy force constants, probably means that the electrons' calculated state is itself unstable, or nearly so, to an order of charges or orbitals that its cell or symmetry leaves out. It then doesn't show that the real crystal distorts. So none of its frequencies counts as a value.", "The remaining notes are on the crystal's structure and ground state.", "The lowest calculated mixture of competing phases rests on the fitted energy of W, with which that metal's compounds are usually off by 0.1 eV for each of its atoms, and seldom by over 0.3. Alloys and other metal-rich compounds of W are left out in r²SCAN+U, and one of them might lower the mixture.", "The magnetic order is undecided, since the lowest states are too close to rank with confidence.", "Where a spin is spread over several atoms, as here, the gap in r²SCAN+U was mostly from a tenth to nearly all of HSE06's in our tests."]}, "run_times": {"this_property": ["Our DFT code, r²SCAN+U single point, 150 runs (spin-polarised): from 23 s (19 atoms, 120 k-points) to 3.6 min (38 atoms, 60 k-points) on 16 vCPUs, summing to 4.0 h.", "Our DFT code, PBEsol+U single point (19 atoms, 36 k-points, spin-polarised): 18 s on 4 vCPUs (AMD EPYC).", "Our DFT code, PBEsol+U relaxation (19 atoms, 36 k-points, spin-polarised, 7 steps): 27 s on 16 vCPUs (AMD EPYC).", "Our DFT code, PBEsol+U single point (19 atoms, 180 k-points, spin-polarised): 36 s on 16 vCPUs (AMD EPYC).", "Our DFT code, PBEsol+U single point with band energies, 3 runs (19 atoms, 180 k-points, spin-polarised): from 22 s (bands at 31 k-points) to 30 s (bands at 95 k-points) on 16 vCPUs (AMD EPYC), summing to 77 s.", "Our DFT code, PBEsol+U DFPT permittivity and Born charges with their ground state (19 atoms, 120 k-points, 240-point k-mesh for the field's response in a reduced basis, spin-polarised): 9.7 min on 16 vCPUs (AMD EPYC).", "phonopy, phonon spectrum and thermal properties from given force constants (19 atoms): 28 s on 4 vCPUs (Intel Xeon).", "phonopy, phonon density of states from given force constants (19 atoms): 13 s on 4 vCPUs (Intel Xeon).", "Together these used 68 vCPU-hours."]}}